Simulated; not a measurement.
{"formula": "C18H15Br2NO2", "space_group": "Pc", "property": "refractive index and optical absorption", "method": {"name": "r²SCAN+rVV10 by independent particles, moved to HSE06's gap, without excitons, local fields, phonons or spin–orbit coupling", "program": "dft", "known_error": "In our tests on three crystals of molecules or rare-gas atoms the refractive index was 6 to 9% too high, partly because their relaxed cells are denser than the measured ones."}, "notes": ["Local fields, which are strong in a molecule or a molecular ion, would lower the index most along its bonds, and can halve the birefringence, though they hardly changed a carbonate's.", "The onsets rest on HSE06's gap, which is too narrow in such crystals, and leave out excitons, which lower a real edge and so take back much of that error, or reverse it. In our two tests, that gap lay 0.3 and 0.4 eV above the measured edge of absorption.", "Coordinates of k are in the reciprocal axes of the conventional cell.", "The remaining notes are on the crystal's structure and ground state.", "In a crystal of molecules, the gap in r²SCAN+rVV10 was typically 35 to 45% narrower than by G₀W₀ in our tests."], "caution": "Some of these results are doubtful; see the notes after them.", "structure": {"cell": {"a": 9.156, "b": 4.797, "c": 18.776, "beta": 91.98}, "sites": [["C", "2a", 0, 0.0745, 0], ["C", "2a", 0.1315, 0.0414, 0.5397], ["C", "2a", 0.1577, 0.1341, 0.7775], ["C", "2a", 0.1883, 0.0063, 0.7134], ["C", "2a", 0.2536, 0.3347, 0.805], ["C", "2a", 0.315, 0.0724, 0.6773], ["C", "2a", 0.3506, 0.0744, 0.1116], ["C", "2a", 0.3784, 0.409, 0.7697], ["C", "2a", 0.4077, 0.2778, 0.706], ["C", "2a", 0.485, 0.1716, 0.0961], ["C", "2a", 0.5188, 0.2995, 0.0245], ["C", "2a", 0.5246, 0.0894, 0.9645], ["C", "2a", 0.6147, 0.2167, 0.1415], ["C", "2a", 0.6475, 0.1729, 0.2139], ["C", "2a", 0.711, 0.3783, 0.102], ["C", "2a", 0.7714, 0.2973, 0.2438], ["C", "2a", 0.8392, 0.4903, 0.1314], ["C", "2a", 0.8682, 0.4511, 0.2039], ["H", "2a", 0.0028, -0.0055, 0.4447], ["H", "2a", 0.061, 0.0767, 0.8058], ["H", "2a", 0.1141, 0.1506, 0.1917], ["H", "2a", 0.2128, 0.3512, 0.055], ["H", "2a", 0.4165, 0.0006, 0.4542], ["H", "2a", 0.4512, 0.433, 0.2917], ["H", "2a", 0.4441, 0.4704, 0.0102], ["H", "2a", 0.5048, 0.3347, 0.6781], ["H", "2a", 0.5596, 0.191, 0.916], ["H", "2a", 0.5765, 0.0535, 0.247], ["H", "2a", 0.6011, 0.0778, 0.4788], ["H", "2a", 0.9138, 0.3917, 0.5995], ["H", "2a", 0.9018, 0.0136, 0.5225], ["H", "2a", 0.9647, 0.4573, 0.7292], ["H", "2a", 0.9945, 0.3009, 1.0013], ["O", "2a", 0.1475, 0.2955, 0.548], ["O", "2a", 0.6631, 0.4268, 0.0345], ["N", "2a", 0.231, 0.1447, 0.0651], ["Br", "2a", 0.2139, 0.5129, 0.8924], ["Br", "2a", 0.8044, 0.2689, 0.3442]], "relaxed_in": "r²SCAN+rVV10", "starting_structure": "a measured one from the Crystallography Open Database"}, "values": {"refractive_index_at_long_wavelengths": 1.83, "electronic_permittivity": 3.36, "refractive_index_at_589_nm": 1.94, "refractive_index_at_589_nm_by_polarisation": {"along b": 1.79, "at 14° from c": 1.94, "at 12° from a": 2.07}, "birefringence_at_long_wavelengths": 0.192, "birefringence_at_589_nm": 0.285, "abbe_number": 7.6, "onset_of_direct_absorption_at_1_per_μm_eV": 3.12, "onset_above_band_gap_eV": 0.07, "onset_of_direct_absorption_at_10_per_μm_eV": 3.14, "direct_absorption_at_589_nm_per_μm": 0, "efficiency_of_an_ideal_solar_cell_0.5_μm_thick_by_direct_absorption_percent": 1.6}, "ground_state": {"method": "r²SCAN+rVV10", "program": "dft", "energy_above_hull_meV_per_atom": 240, "magnetic_order": "none"}, "notes_on_the_results": {"notes": ["Every transition is moved up by 0.69 eV, which makes the least direct gap 3.12 eV, as in HSE06. The band gap in HSE06 is 3.05 eV, and without phonons nothing is absorbed between the two.", "The transition across r²SCAN+rVV10's least direct gap, at the zone-boundary point k = (0.5, 0, 0), is weak: its Kane energy 2|p|²/m is 0.97 eV, as a mean over polarisations. That is summed over the 2 transitions within about 0.03 eV of the lowest. The first transition at that point whose mean Kane energy is 1 eV or more lies 2.38 eV higher. But absorption is strong just above that gap, so the transition across the least direct gap doesn't describe the edge.", "Some polarisation reaches 1 per μm at 3.12 eV, but from 3.55 to 4.07 eV none does, and only at 4.11 eV do they all. The first polarisation lies at 14° from a and the last at 43° from a, 57° apart. In between, the strongest absorption falls back to 0.00 per μm, at 3.55 eV.", "Up to 10 eV, the mean ε₂, smoothed by 0.1 eV, has 5 peaks, of which the lowest in energy and the most prominent are 5.8 at 3.2 eV, 3.1 at 4.7 eV, 2.5 at 6.2 eV and 2.7 at 9.3 eV.", "Sunlight (AM1.5G) offers 1.6 mA/cm² above the band gap of 3.05 eV, of which a film 500 nm thick on a mirror, with no reflection at its front, absorbs 0.6 by direct transitions. With only the radiative loss of a perfect absorber with that gap, a film's efficiency would be 1.6%.", "A weaker band lies below the main absorption, and the onset at 1 per μm may be either's.", "The remaining notes are on the crystal's structure and ground state.", "Its volume ends 5% smaller than in the measured structure from which it began. The calculation leaves out thermal and zero-point expansion."]}, "run_times": {"this_property": ["HSE06 single point with band energies (76 atoms, 15 k-points, bands at 7 k-points): 60 s on 32 vCPUs (Intel Xeon).", "r²SCAN+rVV10 single point with independent-particle optics (76 atoms, 24 k-points, 12-point k-mesh for the optics, 311 bands, k·p interpolation between the k-points): 95 s on 16 vCPUs (Intel Xeon).", "r²SCAN+rVV10 single point with independent-particle optics (76 atoms, 24 k-points, 1 k-point for the optics, 100 empty bands): 74 s on 16 vCPUs (Intel Xeon).", "Together these used 77 vCPU-minutes."]}}